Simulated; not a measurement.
{"formula": "CrRh4Ir", "space_group": "Cmmm", "property": "relaxed structure and formation energy", "method": {"name": "r²SCAN", "program": "dft", "known_error": "On magnetic metals in our tests, it missed measured formation enthalpies by 0.08 eV per atom and volumes by 2% on average. Its competing phases and elements may have used any of our builds. Put on one zero, their energies agreed within 0.13 meV per atom in nine of ten, but about one magnetic run in fifty ended in another state."}, "notes": ["A learned potential took the relaxation's first steps, and DFT finished it. No distortion of lower symmetry was looked for, except any that an order of spins or orbitals brings, so the crystal may be unstable against one.", "The values with spin–orbit coupling rest on a further run, with no atom moved and the spins started along c. All the others leave it out.", "The hull is built from a list of measured and predicted phases of these elements, in the same method. Most of those were relaxed by a learned potential and then loosely by DFT, which in a few left the potential's cell as it was.", "In our tests the cohesive energies of 22 transition metals missed by 0.4 eV per atom on average, and a compound carries its elements' errors in proportion.", "The states at the Fermi level are averaged over about 0.1 eV.", "A label such as Rh1 counts that element's sites, in the structure's order.", "The formation energy is relative to antiferromagnetic bcc Cr, fcc Rh and fcc Ir.", "Our list of phases has no other structure of this formula, so none was compared.", "r²SCAN puts the magnetic metals Cr, Fe and Co too low in energy beside many of their compounds, so one that has been made can seem unstable, most of all where that element is among its competing phases. In our tests, the formation energies of CoSb, Co₂P, Zr₂Co, HfCo₂, FeGe, FeSi and Cr₃Si lay about 0.1 to 0.2 eV per atom above measured ones, but those of Pt's alloys with Cr or Fe (CrPt₃, FePt, FePt₃ and Fe₃Pt) lay about as far below.", "r²SCAN can give a metal moments that are too large, or that the real one lacks, and can choose the wrong order."], "values": {"formation_energy_eV_per_atom": -0.132, "energy_above_hull_meV_per_atom": 0, "cohesive_energy_eV_per_atom": 5.53, "band_gap_eV": 0.0, "states_at_fermi_level_per_eV_per_atom": 0.88, "unenhanced_sommerfeld_coefficient_mJ_per_K2_per_mol_of_atoms": 2.07, "density_g_per_cm3": 13.31, "volume_Å3_per_atom": 13.64, "magnetic_order": "ferromagnetic", "kind_of_order_is_decided_in_this_method": true, "net_moment_μB_per_formula_unit": 0.95, "formation_energy_with_spin_orbit_eV_per_atom": -0.134, "band_gap_with_spin_orbit_eV": 0.0, "states_at_fermi_level_with_spin_orbit_per_eV_per_atom": 0.89, "dimensions_of_bonding": 3, "is_polar": false, "nearest_neighbours_Å": {"Cr–Rh": 2.66, "Rh–Ir": 2.66}, "neighbours": {"Cr": "8 Rh at 2.66 Å and 4 Ir at 2.68 Å [cuboctahedron]", "Rh1": "2 Ir at 2.66 Å, 2 Cr at 2.66 Å and 8 Rh (4 at 2.68, 2 at 2.73 and 2 at 2.74 Å) [cuboctahedron]", "Rh2": "2 Cr at 2.66 Å, 2 Ir at 2.66 Å and 8 Rh (4 at 2.68 and 4 at 2.73 Å) [cuboctahedron]", "Ir": "8 Rh at 2.66 Å and 4 Cr at 2.68 Å [cuboctahedron]"}, "shortest_distances_of_other_pairs_Å": {"Cr–Cr": 3.79, "Ir–Ir": 3.79}, "lowest_mixture_of_other_formulas": [{"formula": "CrRh3", "space_group": "Pm-3m", "share_of_atoms": 0.444, "formation_energy_eV_per_atom": -0.155, "structure_is_from": "the Materials Project"}, {"formula": "Rh", "share_of_atoms": 0.333}, {"formula": "CrIr3", "space_group": "Pm-3m", "share_of_atoms": 0.222, "formation_energy_eV_per_atom": -0.249, "structure_is_from": "the Materials Project"}], "energy_above_that_mixture_meV_per_atom": -8}, "structure": {"cell": {"a": 3.79, "b": 11.401, "c": 3.789}, "sites": [["Cr", "2a", 0, 0, 0], ["Rh", "4i", 0, 0.3365, 0], ["Rh", "4j", 0, 0.1641, 0.5], ["Ir", "2c", 0.5, 0, 0.5]], "relaxed_in": "r²SCAN", "before_relaxation": {"source": "a calculated one from the Alexandria database", "space_group": "Cmmm", "cell": {"a": 3.815, "b": 11.446, "c": 3.818}, "sites": [["Cr", "2a", 0, 0, 0], ["Rh", "4i", 0, 0.3387, 0], ["Rh", "4j", 0, 0.1628, 0.5], ["Ir", "2c", 0.5, 0, 0.5]]}}, "run_times": {"relaxation_and_ground_state": ["The learned potential PET-OMat, first guess at the structure, which DFT may not use (6 atoms): 9 s on 4 vCPUs (AMD EPYC).", "r²SCAN single point, 2 runs (6 atoms, spin-polarised): 14 s (120 k-points) and 46 s (576 k-points, light settings) on 4 vCPUs (AMD EPYC).", "r²SCAN relaxation, 4 runs (spin-polarised): from 13 s (6 atoms, 480 k-points, 5 steps) to 64 s (24 atoms, 320 k-points, 4 steps) on 16 vCPUs (AMD EPYC), summing to 2.0 min.", "r²SCAN single point, 3 runs (6 atoms): from 10 s (576 k-points, light settings) to 28 s (972 k-points, spin-polarised) on 4 vCPUs (AMD EPYC), summing to 54 s.", "r²SCAN single point, 10 runs (spin-polarised): from 10 s (12 atoms, 288 k-points, light settings) to 43 s (24 atoms, 320 k-points) on 16 vCPUs (AMD EPYC), summing to 2.9 min.", "r²SCAN single point with band energies (6 atoms, 1,280 k-points, bands at 375 k-points, spin-polarised): 21 s on 16 vCPUs (AMD EPYC).", "r²SCAN single point with density of states (6 atoms, 256 k-points, 2,048-point k-mesh for the density of states, spin-polarised): 14 s on 16 vCPUs (AMD EPYC).", "r²SCAN+SOC single point with density of states (6 atoms, 256 k-points, 2,048-point k-mesh for the density of states): 30 s on 16 vCPUs (AMD EPYC).", "Together these used 1.7 vCPU-hours."]}}